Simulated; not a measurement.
{"formula": "Mn2VGe", "space_group": "Fm-3m", "property": "orbital make-up of the electronic states", "method": {"name": "r²SCAN, with Löwdin's projections of the states", "program": "our DFT code", "known_error": "In our tests on 61 crystals, our DFT code and VASP agreed within 0.05 eV on a centre and 1 point on a share nine times in ten, but another choice of orbitals often changes a share by 10 to 60% of itself, and typically moves a centre by 0.1 eV, or by 0.3 for an early metal's d and 0.7 for a metal's p."}, "notes": ["Our DFT code projects the states on free atoms' orbitals, made orthogonal by Löwdin's method, and our own script averages over energy, so counts and shares are approximate.", "A shell's centre is the mean energy of the middle 80% of its filled states, over all its element's atoms, and its marks are the means around their 10% and 90% points. Its count includes its share of the bonds, so a formally empty shell has one too.", "Energies are from the Fermi level, and states are counted down to −12 eV, or −17 for V 3d, Ge 4s and Ge 4p. A shell may have gaps between its marks, so its centre is a mean and needn't be a level. Weight in a distant band can pull a mark far out, and the centre too.", "Densities of states are of both spins, and are converged to about 5%, except beside narrow peaks and in dips. Those at the Fermi level are averaged over about 0.1 eV, so beside a steep edge they take in its tail.", "The rest of the states lies in shells that aren't named, such as most elements' outer s, or in no orbital, as between the atoms. Most metals' empty p shells aren't projected on, so their neighbours' counts and shares take in part of that weight.", "The remaining notes are on the crystal's structure and ground state.", "r²SCAN can give a metal moments that are too large, or that the real one lacks, and can choose the wrong order.", "r²SCAN's large moments on Mn made several metals' volumes over 5% too large in our tests."], "structure": {"cell": {"a": 6.057}, "sites": [["Mn", "8c", 0.25, 0.25, 0.25], ["V", "4a", 0, 0, 0], ["Ge", "4b", 0.5, 0.5, 0.5]], "relaxed_in": "r²SCAN", "starting_structure": "a calculated one from the Materials Project"}, "values": {"filled_shells": {"Mn 3d": {"electrons_per_atom": 5.7, "centre_eV": -3.14, "lower_mark_eV": -4.8, "upper_mark_eV": -1.3}, "V 3d": {"electrons_per_atom": 4.0, "centre_eV": -2.35, "lower_mark_eV": -4.6, "upper_mark_eV": -0.9}, "Ge 4s": {"electrons_per_atom": 1.5, "centre_eV": -10.2, "lower_mark_eV": -11.2, "upper_mark_eV": -6.0}, "Ge 4p": {"electrons_per_atom": 3.5, "centre_eV": -4.39, "lower_mark_eV": -6.4, "upper_mark_eV": -1.4}}, "states_at_the_fermi_level_per_eV_per_atom": 0.25, "mean_states_per_eV_per_atom_in_ranges_from_the_fermi_level": {"−1.5 to 0 eV": 0.5, "−0.3 to 0 eV": 0.22, "0 to 0.3 eV": 0.38, "0 to 1.5 eV": 0.99}, "shares_at_the_fermi_level_percent": {"Mn 3d": 42, "V 3d": 35, "Ge 4p": 9, "Ge 4s": 1, "the rest": 13}, "states_at_the_fermi_level_per_eV_per_atom_of_its_element": {"Mn 3d": 0.21, "V 3d": 0.35, "Ge 4s": 0.012, "Ge 4p": 0.091}}, "ground_state": {"method": "r²SCAN", "program": "our DFT code", "energy_above_hull_meV_per_atom": 0, "magnetic_order": "ferrimagnetic"}, "notes_on_the_results": {"notes": ["Within 1.5 eV of the Fermi level the density of states, per eV and atom and averaged over about 0.1 eV, is highest (1.78) at the upper end of that range. Within 1.5 eV of the Fermi level it is lowest (0.21) at −0.20 eV."]}, "run_times": {"this_property": ["Our DFT code, r²SCAN single point with density of states (4 atoms, 10×10×10 k-mesh, 19×19×19 k-mesh for the density of states, spin-polarised): 26 s on 4 vCPUs (AMD EPYC)."]}}